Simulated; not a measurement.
{"formula": "Y2VO4(AsO4)", "space_group": "I-4m2", "property": "Seebeck coefficient against doping and temperature", "of": {"carriers": "holes"}, "method": {"name": "Boltzmann equation at a constant relaxation time, on HSE06's bands with spin–orbit coupling, as our own script fitted them to its levels and r²SCAN's", "program": "The DFT code and BoltzTraP2 26.3.1", "known_error": "In our only tests with gaps over 1 eV in r²SCAN, on three oxides and TiCoSb, whose gaps reach 2.2 eV, it fell short of all 14 measured coefficients, typically by a third."}, "notes": ["BoltzTraP2 interpolated the bands from 109 k-points that symmetry leaves distinct, and misses further points near the edges by about 1 meV.", "Each mass is that of one parabolic band with as many holes and the same conductivity or Seebeck coefficient.", "The values without an axis are for grains of all orientations side by side.", "While one sign of carrier conducts, the coefficient depends on how the relaxation time changes with energy, and not on its length. The second set of values has scattering in proportion to the density of states, which in doped crystals missed measurements by more, nearly always falling short, and sometimes had the wrong sign.", "Doping only moves the Fermi level in the static crystal's bands, which is crude at 10²¹ per cm³. Phonon drag and polarons are left out, and whether the crystal can be so doped or so heated isn't calculated.", "The remaining notes are on the crystal's structure and ground state.", "In our tests on thirteen oxides of pentavalent V, the gap in r²SCAN was from 13% narrower than the measured one to 30% wider, and more often wider."], "caution": "Some of these results are doubtful; see the notes after them.", "values": {"net_doping_per_cm3": [1e+18, 1e+19, 1e+20, 1e+21], "seebeck_coefficient_microvolt_per_K": {"300 K": [701, 503, 307, 140], "600 K": [816, 618, 421, 235], "900 K": [869, 670, 472, 278]}, "seebeck_coefficient_with_scattering_by_density_of_states_microvolt_per_K": {"300 K": [646, 448, 252, 80], "600 K": [741, 543, 346, 164], "900 K": [806, 608, 410, 222]}, "seebeck_coefficient_by_axis_microvolt_per_K": {"a": {"300 K": [691, 493, 298, 131], "600 K": [804, 605, 408, 223], "900 K": [858, 660, 462, 268]}, "c": {"300 K": [744, 546, 348, 169], "600 K": [855, 657, 459, 266], "900 K": [895, 696, 498, 300]}}, "conductivity_over_relaxation_time_1e18_per_ohm_m_s": {"300 K": [0.0076, 0.076, 0.76, 7.4], "600 K": [0.0073, 0.073, 0.73, 7.2], "900 K": [0.007, 0.07, 0.69, 6.9]}, "conductivity_over_relaxation_time_by_axis_1e18_per_ohm_m_s": {"a": {"300 K": [0.0094, 0.094, 0.93, 8.6], "600 K": [0.0082, 0.082, 0.82, 7.9], "900 K": [0.0074, 0.074, 0.74, 7.2]}, "c": {"300 K": [0.0041, 0.041, 0.42, 5.1], "600 K": [0.0055, 0.055, 0.55, 5.9], "900 K": [0.0061, 0.061, 0.61, 6.3]}}, "fermi_level_below_the_valence_band_top_eV": {"300 K": [-0.15, -0.09, -0.03, 0.06], "600 K": [-0.35, -0.23, -0.11, 0.02], "900 K": [-0.58, -0.41, -0.23, -0.04]}, "conductivity_mass_in_electron_masses": {"300 K": [3.7, 3.7, 3.7, 3.8], "600 K": [3.9, 3.9, 3.9, 3.9], "900 K": [4.0, 4.0, 4.1, 4.1]}, "seebeck_mass_in_electron_masses": {"300 K": [5.0, 5.0, 5.0, 5.5], "600 K": [6.1, 6.1, 6.1, 6.5], "900 K": [6.1, 6.1, 6.1, 6.1]}, "highest_power_factor_over_relaxation_time_1e10_W_per_m_K2_s": {"300 K": 14, "600 K": 40, "900 K": 53}, "doping_at_that_power_factor_per_cm3": {"300 K": 1e+21, "600 K": 1e+21, "900 K": 1e+21}, "seebeck_coefficient_at_that_power_factor_microvolt_per_K": {"300 K": 140, "600 K": 235, "900 K": 278}, "gap_of_these_bands_eV": 5.06}, "structure": {"cell": {"a": 7.099, "c": 6.291}, "sites": [["Y", "2a", 0, 0, 0], ["Y", "2c", 0, 0.5, 0.25], ["V", "2b", 0, 0, 0.5], ["As", "2d", 0, 0.5, 0.75], ["O", "8i", 0.1837, 0, 0.6747], ["O", "8i", 0.3187, 0, 0.0765]], "relaxed_in": "r²SCAN", "starting_structure": "a calculated one, made by putting other elements into a structure from the Materials Project or the Crystallography Open Database and relaxing it with the learned potential PET-OMat"}, "ground_state": {"method": "r²SCAN", "program": "dft", "energy_above_hull_meV_per_atom": 0, "magnetic_order": "none"}, "notes_on_the_results": {"notes": ["The bands are r²SCAN's, corrected by a fit to HSE06's own levels at 40 k-points. Near the edges the fit misses a point that is left out of it by about 4 meV, on average.", "The bands have a gap of 5.06 eV, against a gap of 3.84 eV in r²SCAN with spin–orbit coupling.", "Within 0.3 eV of their top, the valence bands have maxima at Γ (one valley), at a point near k = (0, 0, 0.38) (2 valleys, 0.14 eV lower) and at a point near k = (0, 0, 0.4) (2 valleys, 0.17 eV lower). Here k is in the reciprocal axes of the conventional cell. Valleys with a barrier of under 15 meV between them count as one.", "The highest power factor is sought among the dopings of 10¹⁷ to 10²¹ per cm³ that give the coefficient the carriers' own sign, and leave the Fermi level within 0.5 eV of the gap. At 300, 600 and 900 K it is still rising at one of those limits."]}, "run_times": {"this_property": ["r²SCAN+SOC single point with band energies, 2 runs (12 atoms, 4×4×4 k-mesh): 15 s (bands at 36 k-points) and 21 s (bands at 91 k-points) on 16 vCPUs (AMD EPYC).", "r²SCAN+SOC single point with band energies, 2 runs (12 atoms, 4×4×4 k-mesh, bands at 6 k-points): 18 to 23 s each on 4 vCPUs (AMD EPYC).", "Gaussian-process model of a hybrid's correction to the bands, 3 runs: 1 to 2 s each on 4 vCPUs, summing to 5 s.", "HSE06+SOC single point with band energies, 2 runs (12 atoms, 3×3×3 k-mesh, light settings): 70 s (bands at 15 k-points) and 86 s (bands at 19 k-points) on 16 vCPUs (AMD EPYC).", "BoltzTraP2, band interpolation and Boltzmann transport (12 atoms, 26 bands, 109 irreducible k-points): 8 s on 4 vCPUs (AMD EPYC).", "BoltzTraP2, band interpolation and search for valleys (12 atoms, 26 bands, 109 irreducible k-points): 2 s on 4 vCPUs (AMD EPYC).", "Together these used 55 vCPU-minutes."]}}